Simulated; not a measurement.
{"formula": "CaPd2Al10", "space_group": "Cmcm", "property": "plasma frequency and Fermi velocity", "method": {"name": "r²SCAN", "program": "The DFT code and BoltzTraP2 26.3.1", "known_error": "In our tests on 28 metals, its plasma frequencies missed the measured ones by 13% in the median and were mostly too high, most of all in the magnets Fe and FeSn, at 1.7 and 2.6 times the measured."}, "notes": ["BoltzTraP2 interpolated the bands from 4191 irreducible k-points. The sums over the Fermi surface are at 300 K, without spin–orbit coupling. The plasma frequency is Drude's, unscreened. All electrons are taken to have one mean free path λ, which isn't calculated. Correlations that make electrons heavier are left out."], "structure": {"cell": {"a": 9.091, "b": 10.305, "c": 9.251}, "sites": [["Ca", "4c", 0, 0.1235, 0.25], ["Pd", "8d", 0.25, 0.25, 0], ["Al", "8e", 0.2204, 0, 0], ["Al", "8f", 0, 0.1597, 0.6038], ["Al", "8f", 0, 0.3856, 0.0629], ["Al", "8g", 0.1439, 0.6212, 0.25], ["Al", "8g", 0.2341, 0.3696, 0.25]], "relaxed_in": "r²SCAN", "starting_structure": "a calculated one from the Alexandria database"}, "values": {"plasma_frequency_eV": 3.8, "rms_fermi_velocity_1e5_m_per_s": 5.25, "resistivity_times_mean_free_path_1e-16_ohm_m2": 19.5, "lowest_plasma_frequency_eV": 2.7, "highest_plasma_frequency_eV": 4.48, "resistivity_times_mean_free_path_along_best_axis_1e-16_ohm_m2": 14.7, "resistivity_times_mean_free_path_along_worst_axis_1e-16_ohm_m2": 33.0}, "ground_state": {"method": "r²SCAN", "program": "dft", "energy_above_hull_meV_per_atom": 36, "magnetic_order": "none"}, "notes_on_the_results": {"notes": ["The plasma frequency is 4.48 eV along c, 4.00 along a and 2.70 along b, with a root mean square of 3.80. On their own k-mesh, these sums have 0.33 states per eV and atom at the Fermi level.", "The resistivity times λ is 14.7 × 10⁻¹⁶ Ω m² along c, 18.1 along a and 33.0 along b, with a harmonic mean of 19.5."]}, "run_times": {"this_property": ["r²SCAN single point with band energies, 16 runs (26 atoms, 108 k-points): from 15 s (bands at 42 k-points) to 66 s (bands at 838 k-points) on 16 vCPUs (AMD EPYC), summing to 12 min.", "BoltzTraP2, band interpolation and Boltzmann transport, 5 runs (26 atoms, 11 bands): from 2 s (42 irreducible k-points) to 18 s (1,547 irreducible k-points) on 4 vCPUs (AMD EPYC), summing to 34 s.", "BoltzTraP2, band interpolation and Boltzmann transport (26 atoms, 11 bands, 4,191 irreducible k-points): 58 s on 32 vCPUs (AMD EPYC).", "Together these used 3.7 vCPU-hours."]}}